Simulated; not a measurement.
{"formula": "SrAuF6", "space_group": "C2/m", "property": "band gap", "method": {"name": "HSE06, without phonons or spin–orbit coupling, but for the values that name the coupling", "program": "dft", "known_error": "We have no test on such magnets, and in our tests on 44 magnetic insulators of 3d metals HSE06 missed the measured gap by 0.7 eV on average."}, "notes": ["Whether the gap is direct is judged in the zone of the magnetic cell, which is twice as large as the crystal's primitive cell and folds its bands.", "That is with the moments along c, and is only an estimate, since a magnet's band edges may be other states in the two methods.", "The remaining notes are on the crystal's structure and ground state.", "r²SCAN can choose the wrong magnetic order, or give one to a crystal that really has none."], "structure": {"cell": {"a": 6.423, "b": 6.514, "c": 5.766, "beta": 109.18}, "sites": [["Sr", "2a", 0, 0, 0], ["Au", "2d", 0, 0.5, 0.5], ["F", "4i", 0.1987, 0, 0.4862], ["F", "8j", 0.1115, 0.3037, 0.7945]], "relaxed_in": "r²SCAN", "starting_structure": "a calculated one from the Alexandria database"}, "values": {"band_gap_eV": 2.23, "gap_type": "indirect", "least_direct_gap_eV": 2.31, "band_gap_with_spin_orbit_eV": 2.2, "sizes_of_the_largest_moments_within_atomic_spheres_μB": {"Au": 0.42, "F": 0.13}}, "ground_state": {"method": "r²SCAN", "program": "dft", "energy_above_hull_meV_per_atom": 39, "band_gap_eV": 0.86, "band_gap_with_spin_orbit_eV": 0.82, "magnetic_order": "antiferromagnetic"}, "notes_on_the_results": {"notes": ["The gap with spin–orbit coupling is HSE06's, less the 0.03 eV that the coupling takes from the gap in r²SCAN on this structure."]}, "run_times": {"this_property": ["HSE06 single point with band energies (16 atoms, 48 k-points, bands at 8 k-points, spin-polarised): 32 s on 16 vCPUs (AMD EPYC)."]}}